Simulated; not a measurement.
{"formula": "YMg11Ag", "space_group": "C2/m", "property": "electric field gradients and quadrupole couplings", "method": {"name": "r²SCAN", "program": "dft", "known_error": "In our tests on 74 crystals, 83 quadrupole couplings of various elements lay typically 10% from the measured ones, and within 25% four times in five, though small ones can be far off."}, "notes": ["The gradients are for atoms at rest. Vzz is the tensor's principal value of largest size. A coupling is the size of eQVzz/h, for the isotope's tabulated quadrupole moment Q (Stone, IAEA, INDC(NDS)-0833, 2021). A site's number counts its element's sites in the structure's order."], "caution": "Some of these results are doubtful; see the notes after them.", "structure": {"cell": {"a": 5.74, "b": 14.378, "c": 7.652, "beta": 111.11}, "sites": [["Y", "2a", 0, 0, 0], ["Mg", "2c", 0, 0, 0.5], ["Mg", "4e", 0.25, 0.25, 0], ["Mg", "8j", 0.0995, 0.3964, 0.2151], ["Mg", "8j", 0.1815, 0.1719, 0.3555], ["Ag", "2d", 0, 0.5, 0.5]], "relaxed_in": "r²SCAN", "starting_structure": "a calculated one from the Alexandria database"}, "values": {"sites": {"Y": {"Vzz_1e21_V_per_m2": -0.89, "asymmetry": 0.82}, "Mg1": {"Vzz_1e21_V_per_m2": -0.69, "asymmetry": 0.7, "Vzz_axis": "at 18° to its shortest bond (to Ag)", "isotope": "25Mg", "quadrupole_coupling_size_MHz": 3.32, "highest_NQR_line_MHz": 0.923}, "Mg2": {"Vzz_1e21_V_per_m2": 0.62, "asymmetry": 0.82, "Vzz_axis": "at 84° to its shortest bond (to Mg)", "isotope": "25Mg", "quadrupole_coupling_size_MHz": 2.96, "highest_NQR_line_MHz": 0.806}, "Mg3": {"Vzz_1e21_V_per_m2": 0.71, "asymmetry": 0.63, "Vzz_axis": "at 88° to its shortest bond (to Ag)", "isotope": "25Mg", "quadrupole_coupling_size_MHz": 3.43, "highest_NQR_line_MHz": 0.965}, "Mg4": {"Vzz_1e21_V_per_m2": 0.43, "asymmetry": 0.23, "Vzz_axis": "at 58° to its shortest bond (to Mg)", "isotope": "25Mg", "quadrupole_coupling_size_MHz": 2.05, "highest_NQR_line_MHz": 0.609}, "Ag": {"Vzz_1e21_V_per_m2": -2.06, "asymmetry": 0.65}}}, "ground_state": {"method": "r²SCAN", "program": "dft", "energy_above_hull_meV_per_atom": 4, "magnetic_order": "none"}, "notes_on_the_results": {"notes": ["At Y and Ag, a coarser mesh of k-points may change the gradient by up to a quarter, or by 0.04 × 10²¹ V/m² where it is small.", "Where the asymmetry is near 1, Vzz's sign and axis say little."]}, "run_times": {"this_property": ["r²SCAN single point with electric field gradients, 2 runs (13 atoms): 14 s (375 k-points) and 22 s (756 k-points) on 16 vCPUs (AMD EPYC)."]}}